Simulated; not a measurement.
{"property": "hyperfine couplings of a paramagnetic defect, as ESR and ENDOR would see them", "host": "crystalline InGaZnO₄, with Ga and Zn ordered in rows", "formula": "InGaZnO4", "defect": "Fe on a site of Ga", "symbol": "Fe_Ga", "charge": 0, "spin_S": "5/2", "method": "Every coupling is calculated by DFT, and not measured, in the plane-wave PAW program VASP 6.6.1 (a patched build), with the tensors as in Szász, Hornos, Marsman and Gali (Phys. Rev. B 88, 075202). Each is under its method's name: the screened hybrid HSE06; DD-PBE0, an unscreened hybrid with a share of 1/ε∞ = 0.247 of exact exchange (with ε∞ from r²SCAN in our DFT code); the meta-GGA r²SCAN; or the GGA PBEsol. With less exact exchange a trapped carrier tends to spread further. The cell has 168 sites, on r²SCAN's lattice from our DFT code, with the Γ point alone, a cutoff of 405 eV and the PAW files Fe_pv, Ga_d_GW, In_d, O and Zn_GW. The starting structure and the spin came from an earlier search over sites, shapes and spins, in r²SCAN and HSE06 in our DFT code. HSE06 relaxed it at that spin, aiming at forces under 0.05 eV/Å. Each method was then made self-consistent at that one structure and spin, from HSE06's orbitals. The contact term includes VASP's perturbative term for the core's polarisation at Fe and O, which VASP finds with a GGA's potential in every method. It leaves out the frozen core's polarisation at Ga, In and Zn. No zero-field splitting is given, since this method can't give one for spins on heavier atoms or on separate anions. The calculation is scalar-relativistic, with no spin–orbit coupling, and so has no g shift and no orbital term. It has no vibrations either. Nuclear spins, moments and abundances are from EasySpin's table, after Stone (IAEA INDC(NDS)-0658 and 0650). For Zn the quadrupole moment is from Stone's later table (INDC(NDS)-0833).", "lab_check": "For transition-metal guests' own nuclei, the method missed its check against 28 measured couplings: HSE06's median error in a coupling's size was 39%, with 8 within 30%. DD-PBE0's was 39%, r²SCAN's 51% and PBEsol's 48%. Even the 16 d³ and d⁵ ions of V to Fe, which have little orbital moment, were all too small in size in HSE06, by 30 to 57%. The 5 d⁷ and d⁸ ions of Co, Ni and Cu, whose orbital term is left out, were all too large, by 15 to 216%. For nuclei other than transition-metal guests' own, the method passed its check against 73 measured couplings of 45 centres: HSE06's median error in a coupling's size was 7%, with 65 within 30%. DD-PBE0's was 7%, r²SCAN's 10% and PBEsol's 19%. HSE06's median error in 16 measured quadrupole couplings' sizes was 8%, and 58 of 71 centres had the point group of their source's model. Signs weren't checked, and many of the measured values were read from abstracts or from others' tables. Another 8 measured centres have no finished calculation.", "known_error": "In tests in HSE06 on a few centres, the largest coupling of the atom with the most spin changed by up to 7% in a cell twice as large (5 centres, in SiC, AlN, Si₃N₄ and HfO₂), by up to 3% with a higher cutoff and finer grids (9 centres), and by under 1% when relaxed further (10). In the first two of those tests, weaker couplings changed by up to 11% and 6%. All of those were at the Γ point. For five more centres in smaller cells of InGaZnO₄, In₂O₃ and ZnO, three of them at a mean-value point, the higher cutoff and finer grids changed none by over 4%. In narrower gaps the spin reaches further, and the errors are larger: for Se⁺ in Si, in PBEsol, 512 sites on a mesh changed the nearest Si's coupling by about 20%, and a weaker one by over a factor of two. Each PAW file was tested on a few small radicals or free ions, against all-electron X2C in PySCF in the same functional, with the coupling's operator by our own code. Each isotope below has VASP's error in a for the worst test with s-like spin, and for the worst with pure p or d spin, whose a comes from polarisation alone, where there was such a test. Those errors are percentages of the all-electron HSE06 value, and a positive one lies on the side away from zero. With p or d spin, much of r²SCAN's and PBEsol's difference from HSE06 in a is this error in the core's treatment, so b and the atoms' spins compare the functionals more fairly. The field gradients weren't tested in that way. Quadrupole couplings of B, Zn, Ga, Ge and In may be somewhat off. Searching 47 defects again, with three times the random moves, found a state that was over 0.1 eV lower at 5 of their 154 stable charges (3%), all in oxides.", "definitions": "Couplings are for H = S·A·I, with the state's whole spin S, and include the sign of the isotope's magnetic moment. The isotropic part a is the contact term. The axial part b is half of the dipolar principal value of largest size, so an axial tensor has a + 2b along its axis and a − b across it. At g = 2, 28.0 MHz splits a line by 1 mT. Vzz is the electric field gradient's principal value of largest size, and η is |Vxx − Vyy|/|Vzz|. In the methods other than HSE06, b and Vzz are from the principal values whose axes lie nearest to HSE06's. An atom's spin is the net spin, in electrons, of all the space that is nearer to it than to any other atom, so a vacancy's is shared among its neighbours. The parts by angular momentum are those within its PAW sphere, which misses much of a diffuse orbital and can take in some of a neighbour's. Places are in Å from the defect's middle. They and the axes are in the Cartesian frame of the primitive cell below. A small v is a vacancy.", "notes": ["Spin lies in the d shell of Fe. Except in high-spin d⁵ and octahedral d³, the missing orbital term can change its couplings by up to a factor of three, or even their sign."], "structure_in_HSE06": {"in_words": "One Fe lies on a 5-fold site of Ga, with 5 O at 1.89 to 2.17 Å.", "atoms_as_element_x_y_z_spin": ["Fe 0.00 0.00 0.00 4.25", "O 1.62 0.94 -0.29 0.17", "O 0.05 -1.91 -0.20 0.14", "O -1.63 1.00 -0.20 0.14", "O -0.01 0.00 1.97 0.12", "O 0.03 0.02 -2.17 0.07"]}, "spin_on_all_atoms_by_element": {"HSE06": {"Fe": 4.25, "Ga": 0.01, "In": 0.01, "O": 0.7, "Zn": 0.03}, "DD-PBE0": {"Fe": 4.25, "Ga": 0.01, "In": 0.01, "O": 0.7, "Zn": 0.03}, "r²SCAN": {"Fe": 4.13, "Ga": 0.02, "In": 0.01, "O": 0.81, "Zn": 0.04}, "PBEsol": {"Fe": 3.98, "Ga": 0.03, "In": 0.01, "O": 0.93, "Zn": 0.06}}, "isotopes": {"⁵⁷Fe": {"I": "1/2", "γ/2π_MHz/T": 1.379, "natural_abundance_percent": 2.119, "tests_on_radicals": {"with pure d spin": {"all_electron_a_in_HSE06_MHz": -40.0, "VASP's_error_percent": {"HSE06": -3, "r²SCAN": 23, "PBEsol": 2}}}}, "¹⁷O": {"I": "5/2", "γ/2π_MHz/T": -5.774, "Q_barn": -0.0256, "natural_abundance_percent": 0.038, "tests_on_radicals": {"with s-like spin": {"all_electron_a_in_HSE06_MHz": -275, "VASP's_error_percent": {"HSE06": 3, "r²SCAN": 15, "PBEsol": 6}}, "with pure p spin": {"all_electron_a_in_HSE06_MHz": -58.8, "VASP's_error_percent": {"HSE06": 5, "r²SCAN": 69, "PBEsol": 19}}, "VASP's_error_in_b_in_HSE06_percent": 2}}, "⁶⁹Ga": {"I": "3/2", "γ/2π_MHz/T": 10.248, "Q_barn": 0.171, "natural_abundance_percent": 60.108, "tests_on_radicals": {"with s-like spin": {"all_electron_a_in_HSE06_MHz": 1783, "VASP's_error_percent": {"HSE06": -1, "r²SCAN": -3, "PBEsol": 0}}, "with pure p spin": {"all_electron_a_in_HSE06_MHz": -310, "VASP's_error_percent": {"HSE06": 22, "r²SCAN": 31, "PBEsol": 5}}, "VASP's_error_in_b_in_HSE06_percent": -2}}, "¹¹⁵In": {"I": "9/2", "γ/2π_MHz/T": 9.386, "Q_barn": 0.77, "natural_abundance_percent": 95.71, "tests_on_radicals": {"with s-like spin": {"all_electron_a_in_HSE06_MHz": 3007, "VASP's_error_percent": {"HSE06": -3, "r²SCAN": 0, "PBEsol": 1}}, "with pure p spin": {"all_electron_a_in_HSE06_MHz": -489, "VASP's_error_percent": {"HSE06": -3, "r²SCAN": 2, "PBEsol": -2}}, "VASP's_error_in_b_in_HSE06_percent": 0}}, "⁶⁷Zn": {"I": "5/2", "γ/2π_MHz/T": 2.669, "Q_barn": 0.122, "natural_abundance_percent": 4.1, "tests_on_radicals": {"with s-like spin": {"all_electron_a_in_HSE06_MHz": 577, "VASP's_error_percent": {"HSE06": -2, "r²SCAN": -1, "PBEsol": 0}}, "VASP's_error_in_b_in_HSE06_percent": 3}}}, "about_the_shells": "No symmetry was imposed on the runs. The approximate point group has those of the crystal's operations that keep the nearby atoms within 0.07 Å (0.2 Å in a flexible network, if its bonds match), and the main spins and their couplings within 15%, in HSE06 or on a mesh if one was run. Spins and tensors are averaged over it, since the supercell and its k-point often have less symmetry than the defect. Where they split like nuclei by more than that, the group found is too low. A shell is the nuclei of one element that lie about as far from the defect's middle and whose principal values match within about 5% of the largest, by symmetry or by chance. Its values are their mean, and its place, neighbours and axis are those of one of them. Only the defect's own atoms, those with the most spin and the most strongly coupled are given, and none that lies nearly as close to the defect's image in the next cell. The values are for one frozen structure, whose spin can be gathered on fewer atoms than ESR finds. A real centre that hops or tunnels between like distortions shows their average, and one on another of the host's sites may differ.", "approximate_point_group": "Cs", "shells": [{"nucleus": "⁵⁷Fe", "count": 1, "role": "the defect's own and the one with the most spin in HSE06", "place_Å": "0.00 0.00 0.00", "neighbours": "5 O at 1.89 to 2.17 Å", "spin_on_each_atom": {"HSE06": 4.253, "DD-PBE0": 4.251, "r²SCAN": 4.13, "PBEsol": 3.975}, "spin_in_its_sphere_in_HSE06": {"s": 0.013, "p": 0.046, "d": 4.138}, "isotropic_a_MHz": {"HSE06": -19.7, "DD-PBE0": -19.8, "r²SCAN": -15.4, "PBEsol": -15.2}, "core's_part_of_a_in_HSE06_MHz": -29.1, "axial_b_MHz": {"HSE06": 0.1, "DD-PBE0": 0.1, "r²SCAN": 0.08, "PBEsol": 0.11}, "principal_values_in_HSE06_MHz": [-19.9, -19.7, -19.5], "axis_of_b_in_HSE06": "0.87 0.50 0.02"}, {"nucleus": "¹⁷O", "count": 1, "place_Å": "1.62 0.94 -0.29", "from_the_nearest_atom_with_the_most_spin_Å": 1.89, "neighbours": "1 Fe at 1.89 Å, 2 Zn at 1.97 Å and 1 Ga at 2.17 Å", "spin_on_each_atom": {"HSE06": 0.173, "DD-PBE0": 0.174, "r²SCAN": 0.195, "PBEsol": 0.215}, "spin_in_its_sphere_in_HSE06": {"s": 0.008, "p": 0.139}, "isotropic_a_MHz": {"HSE06": -12.5, "DD-PBE0": -12.4, "r²SCAN": -15.1, "PBEsol": -11.4}, "core's_part_of_a_in_HSE06_MHz": 4.74, "axial_b_MHz": {"HSE06": -2.53, "DD-PBE0": -2.53, "r²SCAN": -2.6, "PBEsol": -2.32}, "principal_values_in_HSE06_MHz": [-17.5, -10.7, -9.19], "axis_of_b_in_HSE06": "0.85 0.49 -0.19", "quadrupole_coupling_eQVzz/h_MHz": {"HSE06": 1.73, "DD-PBE0": 1.74, "r²SCAN": 1.69, "PBEsol": 1.6}, "η_in_HSE06": 0.19}, {"nucleus": "¹⁷O", "count": 1, "place_Å": "-0.01 0.00 1.97", "from_the_nearest_atom_with_the_most_spin_Å": 1.97, "neighbours": "1 Fe at 1.97 Å and 3 In at 2.20 to 2.23 Å", "spin_on_each_atom": {"HSE06": 0.125, "DD-PBE0": 0.125, "r²SCAN": 0.139, "PBEsol": 0.151}, "spin_in_its_sphere_in_HSE06": {"s": 0.008, "p": 0.098}, "isotropic_a_MHz": {"HSE06": -12.7, "DD-PBE0": -12.7, "r²SCAN": -14.7, "PBEsol": -12.3}, "core's_part_of_a_in_HSE06_MHz": 3.28, "axial_b_MHz": {"HSE06": -2.28, "DD-PBE0": -2.28, "r²SCAN": -2.26, "PBEsol": -1.94}, "principal_values_in_HSE06_MHz": [-17.3, -10.5, -10.3], "axis_of_b_in_HSE06": "0.00 0.00 1.00", "quadrupole_coupling_eQVzz/h_MHz": {"HSE06": -0.55, "DD-PBE0": -0.55, "r²SCAN": -0.49, "PBEsol": -0.45}, "η_in_HSE06": 0.25}, {"nucleus": "¹⁷O", "count": 2, "place_Å": "0.05 -1.91 -0.20", "from_the_nearest_atom_with_the_most_spin_Å": 1.92, "neighbours": "1 Ga at 1.88 Å, 1 Fe at 1.92 Å and 1 Zn at 1.99 Å", "spin_on_each_atom": {"HSE06": 0.143, "DD-PBE0": 0.144, "r²SCAN": 0.163, "PBEsol": 0.184}, "spin_in_its_sphere_in_HSE06": {"s": 0.008, "p": 0.111}, "isotropic_a_MHz": {"HSE06": -12.4, "DD-PBE0": -12.4, "r²SCAN": -15.0, "PBEsol": -12.0}, "core's_part_of_a_in_HSE06_MHz": 3.74, "axial_b_MHz": {"HSE06": -2.14, "DD-PBE0": -2.14, "r²SCAN": -2.17, "PBEsol": -1.93}, "principal_values_in_HSE06_MHz": [-16.7, -10.7, -9.88], "axis_of_b_in_HSE06": "0.07 0.98 0.16", "quadrupole_coupling_eQVzz/h_MHz": {"HSE06": 4.2, "DD-PBE0": 4.2, "r²SCAN": 4.05, "PBEsol": 3.81}, "η_in_HSE06": 0.51}, {"nucleus": "¹⁷O", "count": 1, "place_Å": "0.03 0.02 -2.17", "from_the_nearest_atom_with_the_most_spin_Å": 2.17, "neighbours": "1 Ga at 1.87 Å, 2 Zn at 1.98 Å and 1 Fe at 2.17 Å", "spin_on_each_atom": {"HSE06": 0.066, "DD-PBE0": 0.067, "r²SCAN": 0.072, "PBEsol": 0.077}, "spin_in_its_sphere_in_HSE06": {"s": 0.005, "p": 0.054}, "isotropic_a_MHz": {"HSE06": -7.42, "DD-PBE0": -7.41, "r²SCAN": -8.37, "PBEsol": -7.34}, "core's_part_of_a_in_HSE06_MHz": 1.8, "axial_b_MHz": {"HSE06": -2.79, "DD-PBE0": -2.79, "r²SCAN": -2.9, "PBEsol": -2.84}, "principal_values_in_HSE06_MHz": [-13.0, -4.74, -4.52], "axis_of_b_in_HSE06": "-0.01 -0.01 1.00", "quadrupole_coupling_eQVzz/h_MHz": {"HSE06": -2.59, "DD-PBE0": -2.59, "r²SCAN": -2.49, "PBEsol": -2.46}, "η_in_HSE06": 0.91}, {"nucleus": "⁶⁹Ga", "count": 2, "place_Å": "-1.65 2.87 0.01", "from_the_nearest_atom_with_the_most_spin_Å": 3.31, "neighbours": "5 O at 1.87 to 2.17 Å", "spin_on_each_atom": {"HSE06": 0.006, "DD-PBE0": 0.006, "r²SCAN": 0.007, "PBEsol": 0.009}, "spin_in_its_sphere_in_HSE06": {"s": 0.002, "p": 0.003, "d": 0.002}, "isotropic_a_MHz": {"HSE06": 6.81, "DD-PBE0": 7.01, "r²SCAN": 9.05, "PBEsol": 11.9}, "axial_b_MHz": {"HSE06": 0.77, "DD-PBE0": 0.78, "r²SCAN": 0.82, "PBEsol": 0.91}, "principal_values_in_HSE06_MHz": [8.35, 6.36, 5.72], "axis_of_b_in_HSE06": "-0.09 0.99 0.10", "quadrupole_coupling_eQVzz/h_MHz": {"HSE06": 10.8, "DD-PBE0": 10.8, "r²SCAN": 10.1, "PBEsol": 9.14}, "η_in_HSE06": 0.2}, {"nucleus": "¹¹⁵In", "count": 2, "place_Å": "-0.01 -1.91 3.07", "from_the_nearest_atom_with_the_most_spin_Å": 3.62, "neighbours": "6 O at 2.15 to 2.21 Å", "spin_on_each_atom": {"HSE06": 0.002, "DD-PBE0": 0.002, "r²SCAN": 0.003, "PBEsol": 0.004}, "spin_in_its_sphere_in_HSE06": {"s": 0.001, "p": 0.001, "d": 0.001}, "isotropic_a_MHz": {"HSE06": 2.38, "DD-PBE0": 2.44, "r²SCAN": 4.32, "PBEsol": 7.89}, "axial_b_MHz": {"HSE06": 0.67, "DD-PBE0": 0.67, "r²SCAN": 0.71, "PBEsol": 0.86}, "principal_values_in_HSE06_MHz": [3.72, 1.8, 1.64], "axis_of_b_in_HSE06": "-0.03 0.77 -0.64", "quadrupole_coupling_eQVzz/h_MHz": {"HSE06": 152, "DD-PBE0": 152, "r²SCAN": 144, "PBEsol": 147}, "η_in_HSE06": 0.85}, {"nucleus": "⁶⁷Zn", "count": 2, "place_Å": "1.66 2.87 0.10", "from_the_nearest_atom_with_the_most_spin_Å": 3.32, "neighbours": "4 O at 1.97 to 2.00 Å", "spin_on_each_atom": {"HSE06": 0.007, "DD-PBE0": 0.007, "r²SCAN": 0.01, "PBEsol": 0.013}, "spin_in_its_sphere_in_HSE06": {"s": 0.001, "p": 0.002, "d": 0.004}, "isotropic_a_MHz": {"HSE06": 1.06, "DD-PBE0": 1.08, "r²SCAN": 1.43, "PBEsol": 2.14}, "axial_b_MHz": {"HSE06": 0.23, "DD-PBE0": 0.23, "r²SCAN": 0.28, "PBEsol": 0.33}, "principal_values_in_HSE06_MHz": [1.52, 0.94, 0.73], "axis_of_b_in_HSE06": "0.08 0.98 0.18", "quadrupole_coupling_eQVzz/h_MHz": {"HSE06": -4.08, "DD-PBE0": -4.09, "r²SCAN": -4.3, "PBEsol": -4.57}, "η_in_HSE06": 0.45}], "agreement_between_methods": {"about": "Each is against HSE06. The overlap is 1 − Σ|s − s′|/Σ(|s| + |s′|) over all atoms, and is 1 where their spins are the same. The counts and the mean are over the shells above that have a principal value of 5 MHz or more in HSE06, and the mean is of the changes' sizes, in the principal value whose axis lies nearest to that of HSE06's largest. DD-PBE0 has nearly HSE06's share of exact exchange in this host, so their agreement is little test.", "DD-PBE0": {"overlap_of_the_atoms'_spins": 1.0, "shells_with_the_same_sign_of_a": "6 of 6", "same_strongest_shell": true, "mean_change_in_the_largest_principal_value_percent": 1}, "r²SCAN": {"overlap_of_the_atoms'_spins": 0.98, "shells_with_the_same_sign_of_a": "6 of 6", "same_strongest_shell": false, "mean_change_in_the_largest_principal_value_percent": 17}, "PBEsol": {"overlap_of_the_atoms'_spins": 0.94, "shells_with_the_same_sign_of_a": "6 of 6", "same_strongest_shell": false, "mean_change_in_the_largest_principal_value_percent": 18}}, "host_crystal": {"space_group": "P2/m", "primitive_cell_Å": ["6.6346 0.0248 0.0275", "-1.6479 2.8543 0.0000", "1.6985 0.9806 8.6074"], "supercell_matrix": [[-2, -3, 1], [0, 3, -1], [-1, -3, -1]], "nearest_image_Å": 13.2}, "run_times": ["a rough start in PBEsol or PBEsol+U, an HSE06 relaxation, and the couplings in HSE06 and then in the three other methods, in VASP (168 atoms): 8,834 s on 32 vCPUs (AMD EPYC)."]}